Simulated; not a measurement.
{"formula": "CrI2Br", "space_group": "C2/m", "property": "electric field gradients and quadrupole couplings", "method": {"name": "r²SCAN+U+rVV10 (U = 1 eV on Cr)", "program": "dft", "known_error": "In our tests on 74 crystals, none a known magnet or with a U, 83 quadrupole couplings lay typically 10% from the measured ones, but small ones can be far off, and in four salts with nearly degenerate d orbitals Fe's Mössbauer splittings were mostly 1.6 to 3 times too large."}, "notes": ["The gradients are for atoms at rest. Vzz is the tensor's principal value of largest size. A coupling is the size of eQVzz/h, for the isotope's tabulated quadrupole moment Q (Stone, IAEA, INDC(NDS)-0833, 2021).", "Spin–orbit coupling is left out, which can move the gradients at and beside I. In our tests it moved some heavy elements' by next to nothing, and Bi's in Bi₂Se₃ by over half.", "The gradients are those of the magnetic state, whose order, uneven filling of the orbitals or slight distortion can give a site a gradient or an asymmetry that the structure's symmetry forbids. Where it makes a site's atoms differ, the largest is given. An NQR line leaves out the hyperfine field of that order, which would split it.", "The remaining notes are on the crystal's structure and ground state.", "In our tests on five chlorides and bromides, the gap in r²SCAN with a U was up to 1.5 eV too narrow.", "r²SCAN+U+rVV10 can choose the wrong magnetic order, or give one to a crystal that really has none."], "caution": "Some of these results are doubtful; see the notes after them.", "values": {"sites": {"Cr": {"Vzz_1e21_V_per_m2": -0.37, "asymmetry": 0.97, "isotope": "53Cr", "quadrupole_coupling_size_MHz": 1.36, "highest_NQR_line_MHz": 0.779}, "I": {"Vzz_1e21_V_per_m2": -44.2, "asymmetry": 0.25, "isotope": "127I", "quadrupole_coupling_size_MHz": 736, "highest_NQR_line_MHz": 218}, "Br": {"Vzz_1e21_V_per_m2": -26.0, "asymmetry": 0.32, "Vzz_axis": "at 90° to its shortest bond (to Cr)", "isotope": "79Br", "quadrupole_coupling_size_MHz": 194, "highest_NQR_line_MHz": 98.8}}}, "structure": {"cell": {"a": 6.848, "b": 11.48, "c": 6.944, "beta": 108.26}, "sites": [["Cr", "4g", 0, 0.1612, 0], ["I", "8j", 0.2516, 0.1741, 0.7632], ["Br", "4i", 0.2078, 0, 0.2202]], "relaxed_in": "r²SCAN+U+rVV10 (U = 1 eV on Cr)", "starting_structure": "a calculated one from the Open Quantum Materials Database"}, "ground_state": {"method": "r²SCAN+U+rVV10", "program": "dft", "energy_above_hull_meV_per_atom": 9, "magnetic_order": "ferromagnetic"}, "notes_on_the_results": {"notes": ["By Löwdin's projections, Br's p orbital along the axis of Vzz holds 1.94 electrons, and the two across it 1.72 each on average. These counts move charge from anions to cations, so they compare only between sites with like neighbours, and to about 0.03 electron. In our tests such counts followed large changes of a gradient, but not always those of about 10%.", "Where the asymmetry is near 1, Vzz's sign and axis say little."]}, "run_times": {"this_property": ["r²SCAN+U+rVV10 single point with electric field gradients (8 atoms, 192 k-points, spin-polarised): 47 s on 16 vCPUs (Intel Xeon).", "r²SCAN+U+rVV10 single point (8 atoms, 192 k-points, spin-polarised): 47 s on 16 vCPUs (Intel Xeon).", "Together these used 25 vCPU-minutes."]}}